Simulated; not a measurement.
{"material": "A free film of cubic (fluorite, Fm-3m) CeO2 with (110) faces, 8 layers of cations thick, at its crystal's own lattice, with 2 × (HCl taken up) on each face of the cell", "series": ["A free film of cubic (fluorite, Fm-3m) CeO2 with (110) faces, 8 layers of cations thick, at its crystal's own lattice, with both faces ended alike. What changes is the ending."], "method": "Plane-wave PAW DFT in VASP 6.6.1, with static nuclei and a 600 eV cutoff, on a neutral periodic film of Ce16O32Cl4H4 with 14 Å of vacuum and a dipole correction. It was cut from the crystal's r²SCAN+rVV10 structure (indexed on a cell of 5.427, 5.427 and 5.427 Å at 90.0°, 90.0° and 90.0°), with a face of 5.427 × 7.675 Å at 90.0°. Energies are on a 2×1 k-mesh that is shifted off Γ. Levels are on a 2×2 one with Γ, which can miss a band's edge, and so are HSE06's energies, as differences from r²SCAN+rVV10's. One-shot HSE06 is HSE06's energy and levels on r²SCAN+rVV10's orbitals, without self-consistency. There is no vibrational energy, substrate or electrode. The learned potential PET-MAD, with an electrostatic term of ours, relaxed 660 arrangements of a face on 2 cuts of the crystal, with the inside held, and then 64 whole films. It also relaxed 2 starts made from the forms that like films take at another thickness or strain, in a smaller cell or in a like compound. With steps from PET-MAD, r²SCAN+rVV10 relaxed 5 structures, and this is the lowest that keeps the phase. The others ended +0.00, +0.00, +0.00 and +0.00 eV from it. No larger cell was searched, and no other phase unless this film or a like one fell into it. Every atom was free, with no symmetry. The other functionals' values are single points on that structure and on its crystal's. By our own marks, a film keeps its phase if at most a twentieth of its middle layers' bonds break, as few are new, and as vectors they lie within 0.35 Å of the crystal's on average. A bond that moves by over 1.2 Å counts as broken.", "known_errors": ["We have no measured energy for this sort of ending.", "The crystals' ionisation energies in HSE06, one-shot or self-consistent, against 9 from photoemission on oxides and GaN: 7% off on average (our mark is 10%), and 3 are too large in size; the changes between them are 71% off (mark 50%), and 24 of 27 go the right way. This missed our marks.", "A search with twice the effort, from another seed, found a lower form, by over 0.02 J/m², in 3 of 34 films with an ending or moved ions that keep their phase. The largest gain was 0.09 J/m², or 8% of their mean surface energy.", "The records give the forms so found, but a film with no such start may have missed as much.", "With hydrogen on the faces, the levels depend on which of several nearly tied arrangements is lowest. In 33 of our first 94 watered films with several forms, those within 0.1 eV of each other differed by over 0.5 eV in the vacuum's step, and by up to 1.9 eV, or 30% of an ionisation energy.", "In PBEsol, Quantum ESPRESSO's energies for each area differ from VASP's by 1.1% on average, in 82 of our bare films.", "On average over the 20 of our bare CeO2 films that had both, one-shot HSE06 differs from self-consistent HSE06 by 1.1% in the energy for each area, -0.05 eV (-0.7%) in the ionisation energy and +1.02 eV (+32.1%) in the gap."], "thickness_at_the_crystal's_density_nm": 1.53, "r²SCAN+rVV10_phase": "Of the 96 bonds that its middle has as cut, it has broken 0, and it has made 0 new. As vectors they lie 0.08 Å from the crystal's. The coordination there is 8.0. So it keeps its phase.", "energies": {"about": "The film's energy over that of its crystal and the gases, for the area of its two faces, so it's their mean. The cell takes up 4 HCl, as free molecules at 0 K.", "surface_energy_J_per_m2": {"r²SCAN+rVV10": 0.074, "r²SCAN": -0.029, "PBEsol": -0.015, "LDA": -0.014, "one-shot HSE06": -0.079}, "the_compound's_usual_phase": "cubic (fluorite, Fm-3m)", "the_film's_energy_over_that_phase's_crystal_and_the_gases_meV_per_cation": {"r²SCAN+rVV10": 24.1, "r²SCAN": -9.6, "PBEsol": -5.0, "LDA": -4.6, "one-shot HSE06": -25.6}, "coverage": "4.80 × (HCl taken up) per nm²", "energy_of_the_change_from_the_bare_film_eV": {"for": "each (HCl taken up)", "r²SCAN+rVV10": -1.768, "r²SCAN": -1.62, "PBEsol": -1.52, "LDA": -1.761, "one-shot HSE06": -1.613, "methods_agree_on_the_sign": "yes"}}, "r²SCAN+rVV10_stress": {"about": "The film's stress beyond its crystal's, as the mean of its two faces. It's positive where a face would shrink, and x is along the cell's first axis.", "surface_stress_N_per_m": {"xx": -1.18, "yy": 0.7, "xy": 0.03}}, "levels_eV": {"the_top's_vacuum_over_the_bottom's": {"r²SCAN+rVV10": 0.2, "r²SCAN": 0.19, "PBEsol": 0.19, "LDA": 0.2}, "about_the_edges": "Against the vacuum beside each face. The film's own edges are its last filled and first empty levels, wherever in the film they lie. The crystal's edges are those of the bulk, placed by the mean potential at the middle layers' cations, so they leave out surface states and confinement.", "the_film's_own_edges": {"r²SCAN+rVV10": {"top": {"ionisation_energy": 7.53, "electron_affinity": 5.6}, "bottom": {"ionisation_energy": 7.34, "electron_affinity": 5.41}, "gap": 1.93}, "one-shot HSE06": {"top": {"ionisation_energy": 8.13, "electron_affinity": 3.88}, "bottom": {"ionisation_energy": 7.93, "electron_affinity": 3.68}, "gap": 4.25}}, "the_crystal's_edges": {"r²SCAN+rVV10": {"top": {"ionisation_energy": 7.81, "electron_affinity": 5.63}, "bottom": {"ionisation_energy": 7.61, "electron_affinity": 5.43}, "gap": 2.18}, "one-shot HSE06": {"top": {"ionisation_energy": 8.35, "electron_affinity": 3.91}, "bottom": {"ionisation_energy": 8.15, "electron_affinity": 3.71}, "gap": 4.44}}, "change_in_the_crystal's_ionisation_energy_from_the_bare_film_as_the_faces'_mean": {"r²SCAN+rVV10": 2.2, "one-shot HSE06": 2.21, "methods_agree_on_the_sign": "yes"}}, "r²SCAN+rVV10_structure": {"about": "Coordinations are Hoppe's effective ones, with their weighted bond lengths. An anion's charge is Bader's, with its hydrogens'. A face's anions are those down to 1.2 Å under its outer layer of cations.", "space_group_within_0.05_A": "P1", "its_cut_leaves_two_like_faces": true, "the_crystal": {"coordination": 8.0, "bond_A": 2.35, "bader_charge_e": 2.38, "anions": ["8 O on 4 cations at 2.35 Å, -1.19 e"]}, "layers_of_cations_from_the_top": {"coordination": [6.5, 7.8, 8.0, 8.0, 8.0, 8.0, 7.7, 6.6], "bond_A": [2.348, 2.356, 2.352, 2.349, 2.349, 2.352, 2.35, 2.351], "bader_charge_e": [2.35, 2.38, 2.39, 2.38, 2.38, 2.39, 2.38, 2.35]}, "spacings_between_them_A": [1.851, 1.94, 1.914, 1.923, 1.914, 1.939, 1.853], "their_changes_from_the_crystal's_percent": [-3.5, 1.1, -0.2, 0.2, -0.2, 1.1, -3.4], "each_face's_anions_and_any_foreign_ones_inside": {"top": ["1 Cl on 1 cation at 2.67 Å, -0.66 e", "1 Cl on 3 cations at 2.92 Å, -0.67 e", "3 O on 3 cations at 2.25 Å, -1.13 e", "1 OH2 on 1 cation at 2.50 Å, +0.02 e"], "bottom": ["1 Cl on 1 cation at 2.68 Å, -0.66 e", "1 Cl on 3 cations at 2.93 Å, -0.67 e", "3 O on 3 cations at 2.25 Å, -1.12 e", "1 OH2 on 1 cation at 2.49 Å, +0.02 e"]}, "cell_A": [[5.427, 0.0, 0.0], [0.0, 7.675, 0.0], [0.0, 0.0, 33.3]], "fractional_positions": {"H": "0.2217 0.2509 0.7901; 0.3372 0.0689 0.7802; 0.8945 0.8183 0.2251; 0.9742 0.0046 0.2099", "Cl": "0.3471 0.7841 0.7828; 0.8234 0.0118 0.7308; 0.3147 0.2442 0.2774; 0.8963 0.5412 0.2245", "O": "0.3495 0.1948 0.7748; 0.2304 0.4992 0.7056; 0.7078 0.5011 0.7047; 0.3163 0.0034 0.6951; 0.7358 0.7674 0.6517; 0.7341 0.2392 0.6507; 0.2318 0.7423 0.6475; 0.2310 0.2626 0.6470; 0.7430 0.5042 0.5933; 0.2497 0.0027 0.5919; 0.7511 0.0013 0.5906; 0.2469 0.5025 0.5895; 0.7448 0.2554 0.5344; 0.2462 0.7556 0.5339; 0.7456 0.7499 0.5336; 0.2451 0.2498 0.5333; 0.7452 0.0053 0.4765; 0.2457 0.5055 0.4762; 0.7462 0.4999 0.4760; 0.2449 0.9996 0.4755; 0.7464 0.7526 0.4202; 0.2509 0.2539 0.4194; 0.7495 0.2526 0.4181; 0.2425 0.7512 0.4165; 0.7313 0.9951 0.3630; 0.7323 0.5103 0.3624; 0.2340 0.0182 0.3590; 0.2355 0.4858 0.3580; 0.8072 0.2515 0.3124; 0.2062 0.7540 0.3065; 0.7296 0.7552 0.3054; 0.9063 0.9427 0.2325", "Ce": "0.4714 0.7390 0.7060; 0.4708 0.2672 0.7042; 0.9804 0.5034 0.6512; 0.0068 0.0021 0.6479; 0.4944 0.7518 0.5914; 0.4948 0.2536 0.5911; 0.9976 0.5033 0.5341; 0.9949 0.0020 0.5335; 0.4949 0.2533 0.4763; 0.4975 0.7520 0.4758; 0.9946 0.0022 0.4187; 0.9942 0.5028 0.4184; 0.5066 0.2532 0.3616; 0.4811 0.7518 0.3590; 0.9709 0.9887 0.3057; 0.9716 0.5168 0.3037"}}, "run_times": ["a crystal's r²SCAN+rVV10 relaxation in VASP, with steps from PET-MAD (12 atoms): 352 s on 16 vCPUs (AMD EPYC).", "a search of the faces with the learned potential PET-MAD, 6 runs (48 to 56 atoms): 229 to 439 s each on 16 vCPUs (AMD EPYC, Intel Xeon).", "a film's r²SCAN+rVV10 relaxation in VASP, with steps from PET-MAD, 12 runs (48 to 56 atoms): 395 to 2,304 s each on 16 vCPUs (AMD EPYC, Intel Xeon).", "relaxations with the learned potential PET-MAD, 4 runs (48 to 56 atoms): 56 to 73 s each on 8 vCPUs (AMD EPYC, Intel Xeon).", "a film's single points in VASP, in r²SCAN+rVV10, r²SCAN, PBEsol and the LDA, with Bader's charges by critic2, 2 runs (48 to 56 atoms): 1,208 to 1,491 s each on 16 vCPUs (AMD EPYC, Intel Xeon).", "a film's one-shot HSE06 single point in VASP, after one in r²SCAN+rVV10, 2 runs (48 to 56 atoms): 987 to 1,220 s each on 16 vCPUs (AMD EPYC, Intel Xeon).", "a crystal's single points in VASP, in r²SCAN+rVV10, r²SCAN, PBEsol and the LDA, with Bader's charges by critic2 (12 atoms): 156 s on 8 vCPUs (AMD EPYC).", "a crystal's one-shot HSE06 single point in VASP, after one in r²SCAN+rVV10, 2 runs (12 atoms): 147 to 158 s each on 8 vCPUs (AMD EPYC).", "a crystal's single points in VASP, in r²SCAN+rVV10, r²SCAN, PBEsol and the LDA, with Bader's charges by critic2 (12 atoms): 230 s on 16 vCPUs (AMD EPYC).", "a film's HSE06 single point in VASP, after one in r²SCAN+rVV10 (48 atoms): 6,214 s on 32 vCPUs (Intel Xeon).", "a crystal's HSE06 single point in VASP, after one in r²SCAN+rVV10 (12 atoms): 1,293 s on 16 vCPUs (AMD EPYC).", "a molecule's r²SCAN+rVV10 relaxation in VASP, and its single points in the other functionals (2 atoms): 239 s on 16 vCPUs (AMD EPYC)."]}